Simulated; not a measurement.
{"formula": "Na2Se", "space_group": "Fm-3m", "property": "relaxed structure and formation energy", "method": {"name": "r²SCAN+rVV10", "program": "dft", "known_error": "On compounds with a large volume per atom in our tests, it missed measured formation enthalpies by 0.06 eV per atom and volumes by 1.7% on average. Its competing phases and elements may have used any of our builds. Put on one zero, their energies agreed within 0.13 meV per atom in nine of ten, but about one magnetic run in fifty ended in another state."}, "notes": ["A learned potential took the relaxation's first steps, and DFT finished it. No distortion of lower symmetry was looked for, except any that an order of spins or orbitals brings, so the crystal may be unstable against one.", "The hull is built from a list of measured and predicted phases of these elements, in the same method. Most of those were relaxed by a learned potential and then loosely by DFT, which in a few left the potential's cell as it was.", "The formation energy is relative to bcc Na and trigonal Se.", "The gap in r²SCAN+rVV10 is typically 20 to 30% too narrow, by our tests."], "structure": {"cell": {"a": 6.751}, "sites": [["Na", "8c", 0.25, 0.25, 0.25], ["Se", "4a", 0, 0, 0]], "relaxed_in": "r²SCAN+rVV10", "before_relaxation": {"source": "a measured one from the Crystallography Open Database", "space_group": "Fm-3m", "cell": {"a": 6.809}, "sites": [["Na", "8c", 0.25, 0.25, 0.25], ["Se", "4a", 0, 0, 0]]}}, "values": {"formation_energy_eV_per_atom": -1.253, "energy_above_hull_meV_per_atom": 0, "cohesive_energy_eV_per_atom": 2.91, "band_gap_eV": 2.63, "gap_is_direct": true, "least_direct_gap_eV": 2.63, "density_g_per_cm3": 2.7, "volume_Å3_per_atom": 25.64, "magnetic_order": "none", "dimensions_of_bonding": 3, "is_polar": false, "nearest_neighbours_Å": {"Na–Se": 2.92}, "neighbours": {"Na": "4 Se at 2.92 Å [NaSe₄ tetrahedron]", "Se": "8 Na at 2.92 Å [SeNa₈ cube]"}, "shortest_distances_of_other_pairs_Å": {"Na–Na": 3.38}, "lowest_mixture_of_other_formulas": [{"formula": "Na5Se3", "space_group": "I4/mcm", "share_of_atoms": 0.889, "formation_energy_eV_per_atom": -1.152, "structure_is_by_analogy": true}, {"formula": "Na", "share_of_atoms": 0.111}], "energy_above_that_mixture_meV_per_atom": -229}, "measured": ["Measured at an unlisted temperature: a = 6.809 Å (Zintl et al., Zeitschrift für Elektrochemie und angewandte physikalische Chemie 40, 588, 1934; COD 1011378). Cells that old were often given in kX units, and so may be 0.2% too short. The relaxed volume is 2.5% smaller.", "The measured enthalpy of formation is −1.18 eV per atom, at 298 K, taken here to be of the form with space group Fm-3m (quoted by Stevanović et al., Physical Review B, 2012).", "A measured enthalpy of formation is usually for about 298 K, and from the elements in their standard states. It includes zero-point motion and the heat that the compound and its elements take up from 0 K, which a calculated formation energy leaves out.", "Measured: cohesive energy 2.72 eV per atom (heats of formation).", "Measured: density 2.62 g/cm³ (298 K).", "Measured: density 2.625 g/cm³ (283 K).", "Measured: formation enthalpy -343 kJ/mol (reaction calorimetry in liquid ammonia).", "Measured: formation enthalpy -343 kJ/mol, or -1.18 eV/atom (cubic, 298 K).", "Measured: formation enthalpy -343.2 kJ/mol.", "Measured: volume 26.31 Å³/atom (diffraction)."], "notes_on_the_results": {"notes": ["Through its 4 Se, Na shares edges with 6 Na, and corners with 16 Na (Na–Se–Na 109 to 180°).", "Learned potentials relaxed some other structures of this formula and put them higher, and DFT didn't calculate them, so one may still be lower. The nearest are in space groups Pnma and P2_1/c, and are estimated to lie about 20 and 25 meV per atom higher.", "The relaxed crystal is itself among the listed phases, one from the Materials Project, and the Materials Project or the COD lists a sample in its space group.", "No moments survive from a start with parallel spins.", "The band gap is direct, at Γ."]}, "run_times": {"relaxation_and_ground_state": ["r²SCAN+rVV10 single point, 2 runs (3 atoms): 6 s (5×5×5 k-mesh, spin-polarised) and 7 s (8×8×8 k-mesh) on 4 vCPUs (AMD EPYC).", "r²SCAN+rVV10 relaxation (3 atoms, 5×5×5 k-mesh, 4 steps): 6 s on 4 vCPUs (AMD EPYC).", "r²SCAN+rVV10 single point with band energies, 2 runs (3 atoms, 5×5×5 k-mesh): 5 s (bands at 47 k-points) and 6 s (bands at 9 k-points) on 4 vCPUs (AMD EPYC).", "Together these used 2.0 vCPU-minutes."]}}